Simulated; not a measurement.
{"formula": "CuGeO3", "space_group": "Pmma", "property": "electric field gradients and quadrupole couplings", "method": {"name": "r²SCAN+U+rVV10 (U = 3 eV on Cu)", "program": "dft", "known_error": "In our tests on 74 crystals, none a known magnet or with a U, 83 quadrupole couplings lay typically 10% from the measured ones, but small ones can be far off, and in four salts with nearly degenerate d orbitals Fe's Mössbauer splittings were mostly 1.6 to 3 times too large."}, "notes": ["The gradients are for atoms at rest. Vzz is the tensor's principal value of largest size. A coupling is the size of eQVzz/h, for the isotope's tabulated quadrupole moment Q (Stone, IAEA, INDC(NDS)-0833, 2021). A site's number counts its element's sites in the structure's order.", "The gradients are those of the magnetic state, whose order, uneven filling of the orbitals or slight distortion can give a site a gradient or an asymmetry that the structure's symmetry forbids. Where it makes a site's atoms differ, the largest is given. An NQR line leaves out the hyperfine field of that order, which would split it.", "The remaining notes are on the crystal's structure and ground state.", "In our tests on ten oxides and oxychlorides of divalent Cu, the gap in r²SCAN with a U missed measured ones by 0.4 eV on average, and was from 1.0 too narrow to 0.4 too wide.", "r²SCAN+U+rVV10 can choose the wrong magnetic order, or give one to a crystal that really has none."], "caution": "Some of these results are doubtful; see the notes after them.", "values": {"sites": {"Cu": {"Vzz_1e21_V_per_m2": -13.9, "asymmetry": 0.16, "Vzz_axis": "at 87° to its shortest bond (to O)", "isotope": "63Cu", "quadrupole_coupling_size_MHz": 74.1, "highest_NQR_line_MHz": 37.2}, "Ge": {"Vzz_1e21_V_per_m2": -3.94, "asymmetry": 0.02, "isotope": "73Ge", "quadrupole_coupling_size_MHz": 18.7, "highest_NQR_line_MHz": 3.11}, "O1": {"Vzz_1e21_V_per_m2": -11.1, "asymmetry": 0.88, "isotope": "17O", "quadrupole_coupling_size_MHz": 6.84, "highest_NQR_line_MHz": 1.85}, "O2": {"Vzz_1e21_V_per_m2": -9.61, "asymmetry": 0.81, "isotope": "17O", "quadrupole_coupling_size_MHz": 5.95, "highest_NQR_line_MHz": 1.62}}}, "structure": {"cell": {"a": 8.215, "b": 2.947, "c": 4.806}, "sites": [["Cu", "2a", 0, 0, 0], ["Ge", "2f", 0.25, 0.5, 0.437], ["O", "2e", 0.25, 0, 0.6448], ["O", "4j", 0.078, 0.5, 0.2247]], "relaxed_in": "r²SCAN+U+rVV10 (U = 3 eV on Cu)", "starting_structure": "a calculated one from the Materials Project"}, "ground_state": {"method": "r²SCAN+U+rVV10", "program": "dft", "energy_above_hull_meV_per_atom": 43, "magnetic_order": "antiferromagnetic"}, "notes_on_the_results": {"notes": ["By Löwdin's projections, Cu's d orbitals hold 9.24 electrons, and dxy + dx²−y² − (dxz + dyz)/2 − dz² is −0.67, with z along the axis of Vzz. These counts move charge from anions to cations, so they compare only between sites with like neighbours, and to about 0.03 electron. A positive imbalance makes Vzz more positive, but uneven p orbitals, which aren't counted, often outweigh it.", "Where the asymmetry is near 1, Vzz's sign and axis say little.", "The remaining notes are on the crystal's structure and ground state.", "The crystal's relaxation began in space group Pbam with 80 atoms in the primitive cell, and ended within 0.03 Å of the higher symmetry of space group Pmma.", "The electrons with a U may settle in several states, and this is the lowest that a search found in this cell."]}, "run_times": {"this_property": ["r²SCAN+U+rVV10 single point with electric field gradients (80 atoms, 54 k-points, spin-polarised): 4.9 min on 16 vCPUs (AMD EPYC).", "r²SCAN+U+rVV10 single point (80 atoms, 54 k-points, spin-polarised): 7.3 min on 16 vCPUs (AMD EPYC).", "Together these used 3.3 vCPU-hours."]}}